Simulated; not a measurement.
{"formula": "V2Si2O7", "space_group": "Fd-3m", "property": "band gap", "method": {"name": "HSE06, without phonons or spin–orbit coupling", "program": "dft", "known_error": "In our tests on seven magnetic oxides of Ti or V, HSE06's gap was 0.9 to 2.2 eV wider than the measured one."}, "notes": ["HSE06's band edges were sought on its k-mesh, at points where the ground state's bands lie at or near their edges, and where its own levels pointed to a narrower gap. So a place that symmetry doesn't fix is usually taken from those bands, and is only rough.", "Excitations within a partly filled d shell can absorb light far below this gap.", "Coordinates of k are in the reciprocal axes of the conventional cell.", "The remaining notes are on the crystal's structure and ground state.", "r²SCAN+U can choose the wrong magnetic order, or give one to a crystal that really has none."], "structure": {"origin_choice": 2, "cell": {"a": 9.124}, "sites": [["V", "16c", 0, 0, 0], ["Si", "16d", 0.5, 0.5, 0.5], ["O", "8a", 0.125, 0.125, 0.125], ["O", "48f", 0.4226, 0.125, 0.125]], "relaxed_in": "r²SCAN+U (U = 1 eV on V)", "starting_structure": "a calculated one from the Alexandria database"}, "values": {"band_gap_eV": 3.64, "gap_type": "direct", "valence_top_at": "near k = (0.94, 0, 0)", "conduction_bottom_at": "near k = (0.94, 0, 0)", "least_direct_gap_eV": 3.64, "sizes_of_the_largest_moments_within_atomic_spheres_μB": {"V": 1.58}}, "ground_state": {"method": "r²SCAN+U", "program": "dft", "energy_above_hull_meV_per_atom": 75, "band_gap_eV": 2.1, "magnetic_order": "ferromagnetic"}, "notes_on_the_results": {"notes": ["Both edges belong to the majority spin.", "The remaining notes are on the crystal's structure and ground state.", "Another structure of this formula, one from the Materials Project in space group P-1, lies 30 meV per atom below the crystal."]}, "run_times": {"this_property": ["HSE06 single point with band energies (22 atoms, 4×4×4 k-mesh, bands at 2 k-points, spin-polarised): 50 s on 16 vCPUs (AMD EPYC)."]}}